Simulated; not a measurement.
{"formula": "Cd", "space_group": "P6_3/mmc", "property": "relaxed structure and ground state", "method": {"name": "vdW-DF-cx", "program": "VASP 6.6.1", "in_general": "The crystal is relaxed with density functional theory in VASP, a plane-wave PAW code, using vdW-DF-cx, a nonlocal van der Waals functional, with spin. DFT starts from a learned potential's guess (PET-MAD or PET-OMat) where that lies near the starting structure, and from the starting structure too where the guess goes far. A few collinear magnetic orders are tried wherever a moment survives, and the relaxation keeps the starting symmetry unless such an order lowers it. All this is at 0 K, for perfectly ordered crystals, without zero-point energy, spin–orbit coupling or a Hubbard U. VASP gives the energies, forces and stresses, and our own optimiser moves the atoms and the cell, with the stress corrected for the finite cutoff."}, "structure": {"cell": {"a": 2.95, "c": 5.613}, "sites": [["Cd", "2c", "1/3", "2/3", 0.25]], "relaxed_in": "vdW-DF-cx", "starting_structure": "a measured one from the Crystallography Open Database", "before_relaxation": {"space_group": "P6_3/mmc", "cell": {"a": 2.979, "c": 5.618}, "sites": [["Cd", "2c", "1/3", "2/3", 0.25]]}}, "values": {"volume_Å3_per_atom": 21.15, "density_g_per_cm3": 8.83, "formation_energy_eV_per_atom": 0.0, "band_gap_eV": 0.0, "magnetic_order": "none"}, "measured": ["Measured at an unlisted temperature: a = 2.979 Å and c = 5.618 Å (Wyckoff, Crystal Structures, volume 1, 1963; COD 9008490). The relaxed volume is 2.0% smaller."], "notes_on_the_results": {"notes": ["Relaxed Cd: space group P6_3/mmc, 2 atoms in the primitive cell, 21.15 Å³ per atom, 8.83 g/cm³", "Neighbours: Cd has 12 Cd (6 at 2.95 and 6 at 3.28 Å) [anticuboctahedron].", "Formation energy: 0.000 eV per atom, from hcp Cd (space group P6_3/mmc).", "Magnetism: no moments. No lower state came from starting with parallel spins.", "Band gap (vdW-DF-cx): none, so it is a metal. The density of states at the Fermi level, averaged over about 0.1 eV, is 0.21 per eV per atom."]}, "run_times": {"this_calculation": ["VASP, vdW-DF-cx single point, 3 runs (2 atoms, light settings): from 12 s (108 k-points, spin-polarised) to 18 s (1,183 k-points, spin-polarised) on 16 vCPUs (AMD EPYC), summing to 43 s.", "The learned potential PET-OMat, finite-difference Hessian to precondition DFT's relaxation, 3 runs (2 atoms): 7 to 8 s each on 4 vCPUs (Intel Xeon), summing to 22 s.", "VASP, vdW-DF-cx relaxation, 3 runs (2 atoms): from 92 s (1,352 k-points, 6 steps) to 2.7 min (1,372 k-points, 11 steps) on 16 vCPUs, summing to 6.0 min.", "VASP, vdW-DF-cx single point with band energies (2 atoms, 1,183 k-points, bands at 222 k-points): 30 s on 16 vCPUs (AMD EPYC).", "Together these used 1.9 vCPU-hours."]}}